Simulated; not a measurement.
{"property": "formation energy and charge levels of a defect in a 2D semiconductor or insulator", "host": "monolayer GeSe (puckered)", "formula": "GeSe", "defect": "As on a site of Ge", "symbol": "As_Ge", "series": ["Atoms on a site of Ge, in monolayer GeSe, with what is put in changing", "Monolayers with As on the site of a cation, with the host changing"], "method": "Plane-wave PAW DFT in our DFT code, on a free-standing monolayer that repeats only in its plane, with no symmetry and no vibrations. r²SCAN+rVV10 made 82 rough relaxations in a cell of 48 sites at one k-point, from different sites, remade bonds, random moves and net spins, and from the lowest neutral shapes among 120 relaxations in a learned potential. The search had no starts from the learned potential PET-MAD. In 3,051 other cases its starts gave a neutral form over 0.1 eV (4% of a typical gap) below the other first starts' in 1.0%, and such a form of another defect in 2.4%. That test covered only neutral states. r²SCAN+rVV10 relaxed the lowest few at each charge in the main cell of 100 sites at Γ, and HSE06, which has no dispersion here, relaxed the lowest few of those, and each charge's shape at the next. r²SCAN+rVV10 also tried HSE06's lowest. rev-vdW-DF2 relaxed only r²SCAN+rVV10's lowest, or failing that HSE06's. Each of these three functionals has its own lattice, which is held. Forces were brought under 0.025 eV/Å. The charges from −2 to +2 were tried. The screened hybrid is a single point on HSE06's structure. It is r²SCAN with a share of exact exchange that follows the sheet's calculated screening, from 8% at short range to 100% at long range. Spin–orbit coupling is only in the values that name it, which are single points with any moment along the normal. Each listed charge's lowest state in the main cell was tested by our DFT code's search for lower electronic states. A charged cell is corrected to a lone defect by our own form of the dielectric-slab correction (after Komsa and others, Phys. Rev. X 4, 031044), with r²SCAN+rVV10's static polarisabilities and the far atoms' potentials.", "lab_check_and_known_error": "This kind missed its lab check for levels, sites and ionisation energies, and passed it for the type of doping. The levels were measured by tunnelling in Mo and W dichalcogenides on substrates, while these sheets are free, and are themselves uncertain by 0.1 to 0.35 eV. With spin–orbit shifts added, HSE06's one-electron levels missed 21 measured depths by 0.30 eV on average (14% of the gap, against a mark of 10%), mostly by being shallower, and ordered 87% of clearly different pairs rightly. Its charge transition levels missed 12 by 0.29 eV (15%), the screened hybrid's by 0.27 (14%), and both ordered only 55% rightly. HSE06 had the measured type of doping in 24 of 26 cases, and the site, shape or spin in 10 of 14, some of them measured on thicker crystals, and two hosts' ionisation energies missed by 3% on average. Before doubtful measurements were set aside those were 25 of 29, 10 of 15 and, for three hosts, 6%. No formation energy was checked against a measurement. In r²SCAN+rVV10, and mostly in Mo and W dichalcogenides, a cell about twice as large moved formation energies and levels by 0.02 eV on average (under 1% of the mean energy or gap), though a shallow carrier's can move by 0.2. In that functional VASP repeated 49 formation energies to 0.02 eV on average (0.7% of their mean size), and 99 levels to under 0.01 eV (0.3% of the gap). In 59 cases from across this kind, a search with three times the starts found an HSE06 state that was over 0.1 eV lower (4% of a typical gap) at 10 of 195 charges, by up to 0.85 eV, though at none in a Mo or W dichalcogenide.", "definitions": "A defect counts as named while its guests stay near their sites and no other atom leaves its own by most of a bond. Other defects of the same atoms, such as swaps, weren't searched in full. Charge transition levels are thermodynamic, between the lowest shapes and spins found at each charge, and include the weakly screened energy of charging a sheet in vacuum. Of the band gaps, only the screened hybrid's and G₀W₀'s have that energy too, so a level just beyond another method's edge (a negative depth) can be inside a free sheet's gap. The screened hybrid's depths can be a few tenths of an eV too large, as its gap is mostly wider than G₀W₀'s and lacks spin–orbit coupling. A substrate or a dielectric would narrow the gap, and make donors and acceptors shallower. A carrier spreads over the cell if its mean weight on the outer half of the atoms is over 60% of that on all. A charge that is only such a carrier isn't counted, and a method that doesn't hold a charge has no value for its levels. A defect that is positive at mid-gap acts as a donor, and one that is negative as an acceptor, while a neutral one may still be a deep trap. There two charges are given where a level lies within 0.1 eV, and a neutral defect's spread carrier counts as given up. The screening length is 2π times the in-plane polarisability. One-electron levels are Kohn–Sham eigenvalues above that method's valence band, aligned by the far atoms with no charge correction. They're among the ten bands on either side of the last filled one, less those that spread over the cell. Without spin or spin–orbit coupling each holds two electrons. HSE06's solid reservoirs have r²SCAN+rVV10's cells, which are scaled to its own minimum unless they hold layers, chains or molecules. In a limit that is rich in one of the host's elements, the monolayer sets the other's, and no further compound is considered. A method in which the monolayer is unstable against its elements has no such limits. Heights count from the bent sheet, and nearest atoms are in Å from the defect's middle, with z along the normal. Moments are Hirshfeld's. A small v is a vacancy.", "notes": ["As_Ge(-1) bends or strains the whole cell, so its energy depends on the cell's size.", "As_Ge(-2) fits the model of its charge poorly, so its correction is less sure.", "At the charge +2, r²SCAN+rVV10 didn't hold a further hole at the defect.", "In the screened hybrid the charge -2 isn't listed as stable, since it's the lowest only at Fermi levels where the perfect sheet itself traps carriers, or within 0.05 eV of those."], "host_values": {"lattice_constants_Å": {"HSE06": [3.798, 4.605], "r²SCAN+rVV10": [3.765, 4.633], "rev-vdW-DF2": [3.96, 4.285]}, "bonds_in_HSE06_Å": {"Ge–Se": [2.52, 2.57]}, "band_gap_eV": {"HSE06": 1.91, "screened hybrid": 2.65, "r²SCAN+rVV10": 1.61, "rev-vdW-DF2": 1.19, "r²SCAN+rVV10 with spin–orbit coupling": 1.57, "G₀W₀ from r²SCAN, on HSE06's structure": 2.65}, "valence_band_from_the_vacuum_eV": {"HSE06": -5.12, "screened hybrid": -5.51, "r²SCAN+rVV10": -4.99, "rev-vdW-DF2": -4.71, "r²SCAN+rVV10 with spin–orbit coupling": -4.97}, "static_screening_length_in_r²SCAN+rVV10_Å": 46.0, "carriers_trapped_by_the_perfect_sheet": {"about": "In the same cells and methods, the sheet with no defect was searched for a pair of holes or of electrons that traps itself, from joined atoms and broken bonds, and in HSE06 for a single carrier, from a few distortions. A positive depth means that they are lower trapped than in the band, and a negative one that the state is metastable. No barrier to trapping was calculated, and none of this was checked against a measurement.", "states": [{"carriers": "an electron", "structure_in_HSE06": "No bond is made or broken. The largest moment is 0.23 μB, on Ge.", "transition": "(0/-1)", "below_the_conduction_band_eV": {"HSE06": -0.34, "screened hybrid": 0.04}}, {"carriers": "two electrons", "structure_in_HSE06": "Of the host's atoms, these have drawn together: Ge–Ge from 3.94 to 2.61 Å, Ge–Se from 3.45 to 2.61 Å and Ge–Se from 3.45 to 2.74 Å. Of the host's atoms, these have drawn apart: Ge–Se from 2.57 to 3.12 Å, Ge–Se from 2.57 to 3.16 Å and Ge–Se from 2.57 to 3.47 Å. The sheet bends by 0.3 Å across the cell.", "transition": "(0/-2)", "below_the_conduction_band_eV": {"HSE06": -0.17, "screened hybrid": 0.22, "r²SCAN+rVV10": -0.33}}]}, "formation_energy_eV_per_formula_unit": {"HSE06": -0.36, "r²SCAN+rVV10": -0.17, "rev-vdW-DF2": -0.29}}, "formation_energy_when_neutral_eV": {"from solid As (R-3m) and diamond-structure Ge": {"HSE06": 1.18, "r²SCAN+rVV10": 1.15, "rev-vdW-DF2": 1.22}, "on the two limits": "They are lower bounds, since a guest's own compounds with the host's elements may form first, which can raise them by several eV.", "Ge-rich, with As from solid As (R-3m)": {"HSE06": 1.18, "r²SCAN+rVV10": 1.15, "rev-vdW-DF2": 1.22}, "Se-rich, with As from solid As (R-3m)": {"HSE06": 0.82, "r²SCAN+rVV10": 0.98, "rev-vdW-DF2": 0.93}}, "charge_with_the_Fermi_level_at_mid_gap": {"HSE06": "+1 or -1", "screened hybrid": "+1 or -1", "r²SCAN+rVV10": "+1 or -1", "rev-vdW-DF2": "+1 or -1"}, "charges_stable_within_the_gap": {"HSE06": [1, -1], "screened hybrid": [1, -1]}, "charge_transition_levels": [{"transition": "(+1/0)", "from_the_vacuum_eV": {"HSE06": -4.11, "screened hybrid": -4.22, "r²SCAN+rVV10": -4.23, "rev-vdW-DF2": -4.12, "r²SCAN+rVV10 with spin–orbit coupling": -4.24}, "above_the_valence_band_eV": {"HSE06": 1.0, "screened hybrid": 1.3, "r²SCAN+rVV10": 0.75, "rev-vdW-DF2": 0.6, "r²SCAN+rVV10 with spin–orbit coupling": 0.73}, "below_the_conduction_band_eV": {"HSE06": 0.91, "screened hybrid": 1.36, "r²SCAN+rVV10": 0.85, "rev-vdW-DF2": 0.59, "r²SCAN+rVV10 with spin–orbit coupling": 0.83}, "notes_on_the_results": {"caution": ["In HSE06 the charge 0 is never the lowest (negative U)."]}}, {"transition": "(0/-1)", "from_the_vacuum_eV": {"HSE06": -4.33, "screened hybrid": -4.3, "r²SCAN+rVV10": -4.24, "rev-vdW-DF2": -4.16, "r²SCAN+rVV10 with spin–orbit coupling": -4.24}, "above_the_valence_band_eV": {"HSE06": 0.79, "screened hybrid": 1.21, "r²SCAN+rVV10": 0.75, "rev-vdW-DF2": 0.55, "r²SCAN+rVV10 with spin–orbit coupling": 0.73}, "below_the_conduction_band_eV": {"HSE06": 1.12, "screened hybrid": 1.44, "r²SCAN+rVV10": 0.86, "rev-vdW-DF2": 0.64, "r²SCAN+rVV10 with spin–orbit coupling": 0.83}, "notes_on_the_results": {"caution": ["In HSE06 the charge 0 is never the lowest (negative U)."]}}, {"transition": "(-1/-2)", "from_the_vacuum_eV": {"HSE06": -2.87, "screened hybrid": -2.96, "r²SCAN+rVV10": -2.98, "rev-vdW-DF2": -3.11, "r²SCAN+rVV10 with spin–orbit coupling": -2.98}, "above_the_valence_band_eV": {"HSE06": 2.24, "screened hybrid": 2.55, "r²SCAN+rVV10": 2.01, "rev-vdW-DF2": 1.6, "r²SCAN+rVV10 with spin–orbit coupling": 1.98}, "below_the_conduction_band_eV": {"HSE06": -0.34, "screened hybrid": 0.1, "r²SCAN+rVV10": -0.4, "rev-vdW-DF2": -0.41, "r²SCAN+rVV10 with spin–orbit coupling": -0.42}, "notes_on_the_results": {"caution": ["In HSE06 and the screened hybrid the perfect sheet's own level for trapped electrons is deeper than this one or within 0.2 eV of it, so in this step the defect holds them little better, if at all."]}}, {"transition": "(+1/-1)", "from_the_vacuum_eV": {"HSE06": -4.22, "screened hybrid": -4.26, "r²SCAN+rVV10": -4.24, "rev-vdW-DF2": -4.14, "r²SCAN+rVV10 with spin–orbit coupling": -4.24}, "above_the_valence_band_eV": {"HSE06": 0.9, "screened hybrid": 1.25, "r²SCAN+rVV10": 0.75, "rev-vdW-DF2": 0.57, "r²SCAN+rVV10 with spin–orbit coupling": 0.73}, "below_the_conduction_band_eV": {"HSE06": 1.01, "screened hybrid": 1.4, "r²SCAN+rVV10": 0.85, "rev-vdW-DF2": 0.62, "r²SCAN+rVV10 with spin–orbit coupling": 0.83}}], "agreement_of_the_methods": "HSE06, r²SCAN+rVV10 and rev-vdW-DF2 agree on the sign of the formation energy from the elements, and span 0.07 eV, or 6% of the largest. HSE06, screened hybrid, r²SCAN+rVV10 and rev-vdW-DF2 agree on its charge at mid-gap, though a level lies close to there. From the vacuum, the 4 functionals' (+1/0) levels span 0.12 eV, or 6% of HSE06's gap. From the vacuum, the 4 functionals' (0/-1) levels span 0.17 eV, or 9% of HSE06's gap. From the vacuum, the 4 functionals' (-1/-2) levels span 0.24 eV, or 13% of HSE06's gap. From the vacuum, the 4 functionals' (+1/-1) levels span 0.12 eV, or 6% of HSE06's gap.", "states": [{"charge": 1, "method": "HSE06", "net_spin_μB": 0, "structure": "One As lies 0.18 Å inwards from a site of Ge, with 3 Se at 2.40 and 2.44 (×2) Å.", "Bader_charges_e": ["As +0.61"], "one_electron_levels_in_the_gap_eV": {"HSE06": ["1.86: empty, 44% on Ge, 39% on Se, 17% on As"], "r²SCAN+rVV10 with spin–orbit coupling": ["1.42 (×2): empty"]}, "charge_correction_eV": 0.58, "nearest_atoms": ["As 0.00 0.00 1.06", "Se 0.00 0.67 -1.25", "Se -1.85 -1.59 1.08", "Se 1.85 -1.59 1.08", "Se 1.88 2.93 1.15", "Se -1.88 2.93 1.15", "Ge -3.83 0.19 1.22", "Ge 3.83 0.19 1.22", "Ge 1.88 -2.28 -1.39", "Ge -1.88 -2.28 -1.39"]}, {"charge": 0, "method": "HSE06", "net_spin_μB": 1, "structure": "One As lies 0.12 Å inwards and 0.21 Å sideways from a site of Ge, with 2 Se at 2.38 and 2.42 Å. From it, that site's other neighbours are 1 Se at 3.10 Å.", "largest_moments_μB": ["As 0.51", "Se 0.14", "Ge 0.05"], "Bader_charges_e": ["As +0.41"], "one_electron_levels_in_the_gap_eV": {"HSE06": ["0.45: up, filled, 44% on Se, 33% on As, 23% on Ge", "1.53: down, empty, 34% on As, 33% on Ge, 33% on Se"], "r²SCAN+rVV10 with spin–orbit coupling": ["0.52: filled", "1.32: empty"]}, "nearest_atoms": ["As 0.00 0.00 1.23", "Se -0.10 0.61 -1.07", "Se 1.72 -1.70 1.16", "Se -2.25 -2.13 1.36", "Se -2.06 2.85 1.26", "Se 1.75 2.96 1.20", "Ge 3.63 0.06 1.30", "Ge -3.99 -0.28 1.46", "Ge 1.66 -2.37 -1.32", "Ge -2.13 2.25 -1.16", "Ge -2.16 -2.38 -1.11", "Ge 1.78 2.43 -1.24"], "next_states_found": [{"higher_by_eV": {"HSE06": 0.04}, "net_spin_μB": 1, "structure": "One As lies 0.21 Å outwards and 0.18 Å sideways from a site of Ge, with 2 Se at 2.42 Å. From it, that site's other neighbours are 1 Se at 3.05 Å."}, {"higher_by_eV": {"HSE06": 0.11}, "net_spin_μB": 1, "structure": "One As lies 0.89 Å inwards and 0.29 Å sideways from a site of Ge, with 2 Se at 2.42 Å and 1 Ge at 2.73 Å. From it, that site's other neighbours are 1 Se at 3.14 Å. The sheet bends by 0.4 Å across the cell."}]}, {"charge": -1, "method": "HSE06", "net_spin_μB": 0, "structure": "One As lies 0.78 Å inwards and 0.29 Å sideways from a site of Ge, with 2 Se at 2.42 and 2.44 Å and 1 Ge at 2.60 Å. From it, that site's other neighbours are 1 Se at 3.16 Å. Of the host's atoms, these have drawn together: Ge–Se from 3.45 to 2.71 Å. Of the host's atoms, these have drawn apart: Ge–Se from 2.57 to 3.29 Å. The sheet bends by 0.3 Å across the cell.", "Bader_charges_e": ["As +0.20"], "one_electron_levels_in_the_gap_eV": {"HSE06": [], "r²SCAN+rVV10 with spin–orbit coupling": ["0.15 (×2): filled"]}, "charge_correction_eV": 0.55, "nearest_atoms": ["As 0.00 0.00 0.38", "Se 2.04 -1.25 0.76", "Se 0.26 1.21 -1.72", "Ge -1.51 -1.76 -0.81", "Se -2.10 -2.01 1.61", "Se -1.73 3.15 1.00", "Se 2.04 3.25 0.91", "Ge 2.07 -2.18 -1.58", "Ge -1.91 2.59 -1.43", "Ge 3.92 0.53 0.97", "Ge -3.76 -0.07 1.48", "Se -3.58 0.66 -1.01"], "next_states_found": [{"higher_by_eV": {"HSE06": 0.03}, "net_spin_μB": 0, "structure": "One As lies 0.73 Å inwards and 0.57 Å sideways from a site of Ge, with 2 Se at 2.40 and 2.47 Å and 1 Ge at 2.56 Å. From it, that site's other neighbours are 1 Se at 3.52 Å. Of the host's atoms, these have drawn apart: Ge–Se from 2.57 to 3.20 Å. The sheet bends by 0.3 Å across the cell."}, {"higher_by_eV": {"HSE06": 0.25}, "net_spin_μB": 0, "structure": "One As lies 0.10 Å outwards and 0.75 Å sideways from a site of Ge, with 2 Se at 2.42 and 2.44 Å and 1 Ge at 2.56 Å. From it, that site's other neighbours are 1 Se at 3.55 Å. Of the host's atoms, these have drawn apart: Ge–Se from 2.57 to 3.29 Å. The sheet bends by 0.4 Å across the cell."}]}, {"charge": -2, "method": "HSE06", "net_spin_μB": 1, "structure": "One As lies 1.24 Å inwards and 0.33 Å sideways from a site of Ge, with 1 Se at 2.44 Å and 2 Ge at 2.62 Å. From it, that site's other neighbours are 2 Se at 3.14 Å. Of the host's atoms, these have drawn apart: Ge–Se from 2.57 to 3.13 Å and Ge–Se from 2.57 to 3.14 Å. The sheet bends by 0.3 Å across the cell.", "largest_moments_μB": ["As 0.36", "Se 0.08", "Se 0.08", "Ge 0.06", "Ge 0.06"], "Bader_charges_e": ["As -0.03"], "one_electron_levels_in_the_gap_eV": {"HSE06": ["0.43: up, filled, 46% on Se, 30% on Ge, 24% on As", "1.20: down, empty, 37% on Se, 35% on Ge, 28% on As"], "r²SCAN+rVV10 with spin–orbit coupling": ["0.50: filled", "0.97: empty"]}, "charge_correction_eV": 2.27, "nearest_atoms": ["As 0.00 -0.17 -0.04", "Se 0.00 1.23 -2.03", "Ge -1.66 -1.95 -1.00", "Ge 1.67 -1.95 -1.00", "Se 2.13 -1.94 1.43", "Se -2.13 -1.96 1.42", "Se -1.87 3.04 0.87", "Se 1.87 3.04 0.87", "Ge 3.81 -0.05 1.29", "Ge -3.80 -0.07 1.28", "Ge -2.11 2.62 -1.59", "Ge 2.12 2.62 -1.59", "Se 0.01 -3.89 -1.13"], "next_states_found": [{"higher_by_eV": {"HSE06": 0.16}, "net_spin_μB": 1, "structure": "One Ge lies 0.05 Å inwards and 1.13 Å sideways from a site of Ge, with 1 As at 2.58 Å and 2 Se at 2.62 and 2.64 Å. From it, that site's other neighbours are 1 Se at 3.62 Å. One As lies 1.21 Å inwards and 0.56 Å sideways from a site of Ge, with 1 Se at 2.43 Å and 2 Ge at 2.58 Å. From it, that site's other neighbours are 2 Se at 3.04 and 3.47 Å. Those two sites are 3.79 Å apart, in one plane of atoms. The sheet bends by 0.4 Å across the cell."}, {"higher_by_eV": {"HSE06": 0.46}, "net_spin_μB": 1, "structure": "One As lies 0.46 Å outwards and 0.87 Å sideways from a site of Ge, with 1 Se at 2.42 Å and 1 Ge at 2.46 Å. From it, that site's other neighbours are 2 Se at 3.02 and 3.65 Å. Of the host's atoms, these have drawn apart: Ge–Se from 2.57 to 3.43 Å. The sheet bends by 0.5 Å across the cell."}]}], "lowest_neutral_shapes_of_the_search": [{"method": "r²SCAN+rVV10, roughly, in the small cell", "above_the_lowest_eV": 0.0, "net_spin_μB": 1, "structure": "One As lies 0.21 Å outwards and 0.21 Å sideways from a site of Ge, with 2 Se at 2.42 Å. From it, that site's other neighbours are 1 Se at 3.04 Å."}, {"method": "r²SCAN+rVV10, roughly, in the small cell", "above_the_lowest_eV": 0.05, "net_spin_μB": 1, "structure": "One As lies 0.14 Å inwards and 0.16 Å sideways from a site of Ge, with 2 Se at 2.40 and 2.42 Å. From it, that site's other neighbours are 1 Se at 3.04 Å."}, {"method": "r²SCAN+rVV10, roughly, in the small cell", "above_the_lowest_eV": 0.12, "net_spin_μB": 1, "structure": "One As lies 0.35 Å inwards and 0.30 Å sideways from a site of Ge, with 3 Se at 2.44, 2.59 and 2.66 Å."}, {"method": "r²SCAN+rVV10, roughly, in the small cell", "above_the_lowest_eV": 0.35, "net_spin_μB": 1, "structure": "One As lies 0.79 Å inwards and 0.50 Å sideways from a site of Ge, with 2 Se at 2.37 and 2.46 Å and 1 Ge at 2.65 Å. From it, that site's other neighbours are 1 Se at 3.35 Å. Of the host's atoms, these have drawn apart: Ge–Se from 2.56 to 3.10 Å."}], "run_times": ["r²SCAN+rVV10 single point in our DFT code (48 atoms): 20 s on 4 vCPUs (AMD EPYC).", "r²SCAN+rVV10 rough relaxations of the search, up to eight in turn, in our DFT code, 17 runs (48 atoms): 82 to 2,380 s each on 4 vCPUs (AMD EPYC 9755).", "relaxations with a learned potential, and not DFT (48 atoms): 6 s on one shared H100.", "r²SCAN+rVV10 single point in our DFT code, 6 runs (100 atoms): 39 to 217 s each on 16 vCPUs (AMD EPYC, AMD EPYC 9755).", "r²SCAN+rVV10 relaxation in our DFT code, 13 runs (100 atoms): 137 to 632 s each on 16 vCPUs (AMD EPYC 9755, Intel Xeon 6975P-C).", "HSE06 single point in our DFT code (100 atoms): 10 s on one H200.", "HSE06 relaxation in our DFT code, 16 runs (100 atoms): 13 to 35 s each on one H100.", "HSE06 search for a lower electronic state in our DFT code, 6 runs (100 atoms): 30 to 43 s each on one H100.", "r²SCAN+rVV10 search for a lower electronic state in our DFT code, 6 runs (100 atoms): 287 to 1,007 s each on 16 vCPUs (AMD EPYC 9755).", "screened hybrid single point in our DFT code (100 atoms): 30 s on one H200.", "screened hybrid single point with a search for a lower electronic state in our DFT code, 4 runs (100 atoms): 43 to 122 s each on one H100.", "rev-vdW-DF2 single point in our DFT code (100 atoms): 35 s on 16 vCPUs (AMD EPYC).", "rev-vdW-DF2 relaxation with a search for a lower electronic state in our DFT code, 4 runs (100 atoms): 126 to 334 s each on 16 vCPUs (AMD EPYC 9755).", "r²SCAN+rVV10 spin–orbit single point in our DFT code (100 atoms): 13 s on one H200.", "r²SCAN+rVV10 spin–orbit single point with a search for a lower electronic state in our DFT code, 4 runs (100 atoms): 14 to 40 s each on one H100."]}